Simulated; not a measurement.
{"formula": "Cu2PdO4", "space_group": "P-1", "property": "lattice thermal conductivity", "of": {"temperature_K": 600}, "method": {"name": "the phonons' Boltzmann equation with three-phonon, four-phonon and isotope scattering but none by spins, and wave-like tunnelling between branches, on forces from r²SCAN", "program": "The DFT code, phono3py 4.13 and FourPhonon 1.3, with our own scripts for the force constants", "known_error": "In our test of r²SCAN near 300 K on 44 crystals that are bonded in three dimensions, it lay typically 13% above single crystals' measured values and 50% above polycrystals', and one in ten was off by a factor of 2. None of those was a metal or a magnet, or held hydrogen."}, "notes": ["The crystal is taken as perfectly ordered, and any mixing of its elements on one kind of site, as in a solid solution, would usually lower the conductivity, and greatly if their masses differ widely.", "The conductivity is a mean over directions, for the perfect lattice as it is at 0 K, whether or not that survives to this temperature.", "The force constants were fitted to the forces in 50 randomly displaced supercells, without the long-range forces of Born charges, for which the crystal's gap in r²SCAN is too narrow.", "The forces are those of the antiferromagnetic state that was calculated, at 0 K. Heat that the spins carry is left out, and so is their scattering of phonons. That scattering would lower the lattice's part, above all where the spins are disordered. In our test at 300 K, MnF₂, MnO and MnTe, and NiO and Fe₂O₃ with a U, came out at 0.7 to 1.4 times their measured conductivities, but Cr₂O₃ at 3.4 times.", "The strongest bonds set the cubic forces' share, which says little of a loosely held atom.", "The carriers' medians are weighted by the heat that each mode carries, and that of the free path needn't be the product of the other two. These medians follow whichever modes still carry the heat, so more scattering can raise them.", "Branches are counted from the lowest at each wavevector.", "The phonons' mesh has 1,683 wavevectors, and a listed mode's share of the heat is that of all its equivalent wavevectors together. The modes nearest Γ also stand for the longer waves that the mesh misses, so their shares, and those of the lowest frequencies, depend on the mesh.", "Tunnelling between branches is in the conductivity, and is left out of the shares of the heat and of the medians.", "An element's sites are numbered in the order in which the structure lists them.", "The heat capacity and the diffusivity too are the vibrations' alone.", "Wavevectors q are in the reciprocal axes of the conventional cell.", "The remaining notes are on the crystal's structure and ground state.", "r²SCAN binds monovalent Cu in oxides too weakly against divalent Cu and the metal, by about 0.1 eV for each Cu atom in our test against measurement. So it makes Cu₂O unstable against CuO and Cu, though the real one is stable.", "r²SCAN can choose the wrong magnetic order, or give one to a crystal that really has none."], "caution": "The crystal's structure or ground state is in some doubt; see the notes after the results.", "structure": {"cell": {"a": 3.11, "b": 4.99, "c": 5.246, "alpha": 66.26, "beta": 80.75, "gamma": 85.03}, "sites": [["Cu", "2i", 0.3253, 0.3035, 0.4316], ["Pd", "1a", 0, 0, 0], ["O", "2i", 0.1136, 0.4235, 0.7422], ["O", "2i", 0.4296, 0.037, 0.2446]], "relaxed_in": "r²SCAN", "starting_structure": "a calculated one from the Alexandria database"}, "values": {"conductivity_W_per_m_K": 6.9, "conductivity_by_axis_W_per_m_K": {"a": 7.7, "b": 6.4, "c": 6.7}, "principal_conductivities_W_per_m_K": [5.4, 6.7, 8.5], "isotopically_pure_conductivity_W_per_m_K": 6.9, "conductivity_in_100_nm_grains_W_per_m_K": 5.1, "conductivity_by_axis_within_one_100_nm_grain_W_per_m_K": {"a": 6.0, "b": 4.4, "c": 4.8}, "frequency_below_which_heat_is_carried_in_100_nm_grains_cm-1": {"50%": 97, "90%": 229}, "percent_of_heat_by_the_lowest_three_branches_in_100_nm_grains": 72, "lattice_thermal_diffusivity_mm2_per_s": 1.9, "isochoric_heat_capacity_MJ_per_m3_K": 3.69, "heat_carriers": {"median_free_path_nm": 21, "median_speed_km_per_s": 3.0, "median_lifetime_ps": 5.9, "percent_of_heat_capacity_that_carries_half_the_heat": 1.2}, "frequency_below_which_heat_is_carried_cm-1": {"50%": 80, "90%": 204}, "percent_of_heat_by_frequency_cm-1": {"0 to 50": 27, "50 to 100": 36, "100 to 150": 16, "150 to 200": 10, "200 to 250": 5, "250 to 300": 2, "over 300": 4}, "percent_of_heat_by_branch": {"1": 27, "2": 28, "3": 24, "4": 3, "5": 4, "6": 3, "7 to 21": 11}, "modes_that_carry_the_most_heat": [{"branch": 2, "at": "q = (0, 1/11, 1/9)", "equivalent_wavevectors": 2, "frequency_cm-1": 27, "speed_km_per_s": 3.3, "lifetime_ps": 110, "percent_of_heat": 2.4}, {"branch": 1, "at": "q = (0, 1/11, 1/9)", "equivalent_wavevectors": 2, "frequency_cm-1": 20, "speed_km_per_s": 2.7, "lifetime_ps": 140, "percent_of_heat": 1.9}, {"branch": 3, "at": "q = (0, 1/11, 1/9)", "equivalent_wavevectors": 2, "frequency_cm-1": 51, "speed_km_per_s": 6.3, "lifetime_ps": 19, "percent_of_heat": 1.5}, {"branch": 3, "at": "q = (1/17, 0, 0)", "equivalent_wavevectors": 2, "frequency_cm-1": 38, "speed_km_per_s": 5.9, "lifetime_ps": 23, "percent_of_heat": 1.4}, {"branch": 3, "at": "q = (0, 1/11, 0)", "equivalent_wavevectors": 2, "frequency_cm-1": 41, "speed_km_per_s": 6.2, "lifetime_ps": 20, "percent_of_heat": 1.4}, {"branch": 3, "at": "q = (0, 0, 1/9)", "equivalent_wavevectors": 2, "frequency_cm-1": 45, "speed_km_per_s": 5.8, "lifetime_ps": 18, "percent_of_heat": 1.2}, {"branch": 2, "at": "q = (1/17, 0, 0)", "equivalent_wavevectors": 2, "frequency_cm-1": 21, "speed_km_per_s": 3.5, "lifetime_ps": 54, "percent_of_heat": 1.1}, {"branch": 1, "at": "q = (1/17, 0, 1/9)", "equivalent_wavevectors": 2, "frequency_cm-1": 29, "speed_km_per_s": 3.3, "lifetime_ps": 58, "percent_of_heat": 1.1}], "heat_capacity_weighted_anharmonic_linewidth_percent_of_frequency": 3.0, "cubic_forces_at_classical_thermal_displacements_percent_of_harmonic": 23, "four_phonon_percent_of_heat_carrying_phonons_scattering": 11, "tunnelling_percent_of_conductivity": 5}, "ground_state": {"method": "r²SCAN", "program": "dft", "energy_above_hull_meV_per_atom": 81, "magnetic_order": "antiferromagnetic"}, "notes_on_the_results": {"notes": ["The direction of the lowest principal value lies 32° from the normal to a and c.", "The conductivity would be 13% higher without four-phonon scattering, and 2% lower in the relaxation-time approximation.", "Our own correction for the longest sound waves, which phono3py's mesh samples poorly, gives 10% of the conductivity.", "The grains' walls are taken to scatter every phonon. The conductivity in grains includes 0.32 W/(m K) of tunnelling, which was calculated again with the walls' scattering added to the modes' widths. The values by axis within one grain include tunnelling.", "Tunnelling isn't calculated again for the mean values without four-phonon scattering and with one isotope of each element, but is held at 0.31 W/(m K).", "By the fitted force constants, the lowest optical mode at Γ is 153 cm⁻¹, moving the atoms mostly along a, with 49% of its kinetic energy on Cu and 43% on Pd; and the lowest mode of the waves that double the cell, at q = (0, 1/2, 1/2), is 71 cm⁻¹, with 42% of its kinetic energy on Pd, 38% on Cu and 20% on O (12% on O1). A mode can be low because its atoms are heavy, so these shares needn't show which atom is held most loosely.", "A separate calculation of its harmonic spectrum, by frozen waves, found no imaginary mode at its own wavevectors.", "The remaining notes are on the crystal's structure and ground state.", "The crystal's relaxation began in space group C2/m with 7 atoms in the primitive cell, and didn't keep that symmetry.", "The pattern of the opposed spins is in doubt, since the order that was lowest in rougher runs seems to lack a change of structure by which the ground state gained.", "Against the structure on which the magnetic orders were first compared, the lowest one's relaxation strains the crystal by up to 11.2% and shifts atoms by up to 0.16 Å.", "Without a U, the gap in r²SCAN of a compound with moments on an open d shell can be several times too narrow."]}, "run_times": {"this_property": ["Drawing of randomly displaced supercells: 3 s on 4 vCPUs (AMD EPYC).", "r²SCAN single point, 54 runs (spin-polarised): from 63 s (84 atoms, 24 k-points) to 16 min (140 atoms, 48 k-points) on 16 vCPUs, summing to 2.7 h.", "phono3py and FourPhonon, phonon Boltzmann transport with three-phonon scattering and randomly sampled four-phonon processes, after a fit of force constants to given forces (7 atoms, 1,683 three-phonon q-points): 8.0 min on 16 vCPUs (AMD EPYC).", "Together these used 46 vCPU-hours."]}}